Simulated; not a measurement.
{"formula": "CaTe", "space_group": "Fm-3m", "property": "the elastic constants, and the bulk, shear and Young's moduli", "method": {"name": "small strains, starting from the crystal as relaxed in PBE+D3", "program": "our DFT code", "run_in": "PBE+D3", "as_run": ["Our DFT code strained the relaxed crystal, in PBE+D3."], "in_general": "The cell is strained slightly along each independent direction, its atoms are relaxed, and the elastic constants are read from the stresses, in the ground state's own method and magnetic order. The moduli are Hill's means for a dense polycrystal at 0 K. They say how a perfect crystal gives at first, and nothing of when it yields or breaks. Our DFT code, VASP or ABINIT gives the forces and stresses, and our own scripts fit the constants to them. Outside our DFT code they also relax the atoms, and they correct VASP's stress for its cutoff."}, "notes": ["Our DFT code strained the relaxed crystal, in PBE+D3."], "structure": {"cell": {"a": 6.291}, "sites": [["Ca", "4a", 0, 0, 0], ["Te", "4b", 0.5, 0.5, 0.5]], "relaxed_in": "PBE+D3", "starting_structure": "a measured one from the Crystallography Open Database"}, "values": {"bulk_modulus_in_GPa": 41, "shear_modulus_in_GPa": 26, "Young's_modulus_in_GPa": 65}, "notes_on_the_results": {"notes": ["Elastic constants in GPa (atoms relaxed under strains of about 1%): C₁₁ = 99.3, C₁₂ = 12.3, C₄₄ = 18.7.", "A polycrystal, by Hill's mean: bulk modulus 41.3 GPa, shear modulus 26.5 GPa, Young's modulus 65.4 GPa, Poisson's ratio 0.24."]}, "run_times": {"this_calculation": ["Our DFT code, PBE+D3 relaxation in a fixed cell for the elastic constants, 2 runs (2 atoms, 7×7×7 k-mesh, 1 step): 2 s each on 4 vCPUs (AMD EPYC)."]}}